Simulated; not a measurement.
{"formula": "AgAu6Zn2", "space_group": "C2/m", "property": "optical response and colour of a metal", "method": {"name": "r²SCAN", "program": "dft", "known_error": "In our tests on 21 metals, its reflectance near 633 nm missed the measured one by 4 percentage points in the median, but by 19 to 28 in copper, TiN and AuAl₂, and in an earlier test by 38 in VN."}, "notes": ["The spectrum is that of independent particles, without local fields or spin–orbit coupling. The free electrons' damping isn't calculated, but taken as 0.1 eV. The transitions between bands are smeared by 0.1 eV, and their lifetimes, which would smooth peaks and dips, are left out.", "A reflectance is a flat surface's at normal incidence, and the colour is that of its mirror reflection in daylight. They and ε are means over polarisations. The film is free-standing and has that mean ε, and the sunlight is AM1.5G. The sphere is far smaller than the wavelength, and a value for a range is a mean over photon energy.", "r²SCAN puts the filled d bands of Au too high, so any transitions from them begin too low, in a true metal by some tenths of an eV.", "The lowest plasmon is taken as the first energy at which ε₁ rises through zero with an ε₂ under 2, or under 5 if that zero is sharp."], "values": {"unscreened_plasma_energy_of_free_electrons_eV": 7.81, "least_unscreened_plasma_energy_over_polarisations_eV": 7.07, "polarisation_of_plasmon_and_onset": "in the direction in which the crystal conducts best", "lowest_plasmon_eV": null, "interband_onset_eV": null, "reflectance_percent": {"450 nm": 50, "550 nm": 76, "633 nm": 88, "650 nm": 89}, "permittivity_at_633_nm": {"ε1": -16, "ε2": 4.6}, "interband_ε2": {"0.5 eV": 77, "0.75 eV": 47, "1 eV": 25, "1.25 eV": 13, "1.5 eV": 7.7, "2 eV": 3.6, "3 eV": 7.6, "5 eV": 4.3}, "plasmonic_quality_−ε1/ε2_at_633_nm": 3.5, "colour_CIELAB": {"L*": 89, "a*": 4, "b*": 22, "C*": 22}, "sunlight_absorbed_by_an_opaque_piece_percent": 19, "daylight_through_a_10_nm_film_percent": 50, "width_of_hyperbolic_range_eV": 0.0, "absorption_of_a_small_sphere_in_water_um2_per_um3": {"400 to 700 nm": 29, "700 to 1350 nm": 1.3}, "mean_interband_ε2_from_800_to_2500_nm": 29}, "structure": {"cell": {"a": 9.022, "b": 4.27, "c": 8.435, "beta": 111.65}, "sites": [["Ag", "2a", 0, 0, 0], ["Au", "4i", 0.0122, 0, 0.6735], ["Au", "4i", 0.3444, 0, 0.0945], ["Au", "4i", 0.3252, 0, 0.4357], ["Zn", "4i", 0.3322, 0, 0.7644]], "relaxed_in": "r²SCAN", "starting_structure": "a calculated one from the Alexandria database"}, "ground_state": {"method": "r²SCAN", "program": "dft", "energy_above_hull_meV_per_atom": 26, "magnetic_order": "none"}, "notes_on_the_results": {"notes": ["The free electrons' plasma energy is 7.81 eV (8.2 at 4° from a, 8.1 along b and 7.1 nearly perpendicular to the ab plane). The plasmon is given for light polarised in the direction in which the crystal conducts best. That polarisation's ε₁ first rises through zero at 5.38 eV, but with an ε₂ of 4.2 that is too damped to count as a plasmon. With such a loss a zero counts only if its width is under a fifth of its energy, and this one's width is more than that energy. That polarisation has no plasmon up to 23 eV.", "Up to 8 eV, the mean ε₂ of the transitions between bands has a local peak of 7.8 at 3.2 eV. For light polarised in the direction in which the crystal conducts best, the ε₂ of the transitions between bands is already over 1 at 0.3 eV, the lowest energy that is looked at, so no onset is given.", "At 633 nm, depending on the polarisation, the reflectance runs from 87 to 89%, a contrast of 2 points.", "The absorption of a small sphere of it in water has no strong, clear peak between 0.5 and 5 eV, but rises to 86 μm² per μm³ by 5 eV. The sphere's plasmon needs ε₁ near −3.5 and a small ε₂.", "From 5.34 eV to 5.78 eV, ε₁ is negative for one polarisation and positive for another. But to count as hyperbolic it has to be larger in size than ε₂ in both, and no such range is 0.05 eV wide. Within that stretch it comes nearest at 5.56 eV, where ε is −0.24 + 4.2i along b and 0.24 + 4.1i at 24° from a."]}, "run_times": {"this_property": ["r²SCAN single point with independent-particle optics (9 atoms, 400 k-points, 200-point k-mesh for the optics, 127 bands, k·p interpolation between the k-points): 2.9 min on 4 vCPUs (AMD EPYC)."]}}